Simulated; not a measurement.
{"formula": "C13H12N2O2", "space_group": "P-1", "property": "Bader charges", "method": {"name": "r²SCAN+rVV10, with Bader's analysis of the density", "program": "our DFT code", "known_error": "In our tests on over 100 crystals, our DFT code's and VASP's mean charges of an element differed by 0.01 e in the median, and by about 0.3 e at most, in perchlorates, where our DFT code's match a calculation with all the electrons."}, "notes": ["Sites are numbered by element in the order of the structure's list, and are given only where an element's atoms differ by 0.05 e or more.", "A Bader charge is not an oxidation state: in a salt it's usually smaller, and in an alloy it also counts how the atoms share the space.", "Our own script averages the atoms' charges, and gives any maximum of the density on a bond between two like atoms of a non-metal or metalloid to those atoms.", "The remaining notes are on the crystal's structure and ground state.", "In a crystal of molecules, the gap in r²SCAN+rVV10 was typically 35 to 45% narrower than by G₀W₀ in our tests."], "caution": "The crystal's structure or ground state is in some doubt; see the notes after the results.", "structure": {"cell": {"a": 6.46, "b": 8.781, "c": 10.61, "alpha": 114.58, "beta": 95.46, "gamma": 100.9}, "sites": [["C", "2i", -0.0071, 0.0923, 0.2266], ["C", "2i", 0.0529, 0.2461, 0.3385], ["C", "2i", 0.1495, -0.0189, 0.2146], ["C", "2i", 0.1642, 0.8123, 0.3616], ["C", "2i", 0.1932, 0.9707, 0.3529], ["C", "2i", 0.2542, 0.1275, 0.4674], ["C", "2i", 0.263, 0.278, 0.4324], ["C", "2i", 0.2865, 0.3881, 0.0762], ["C", "2i", 0.312, 0.1527, 0.6073], ["C", "2i", 0.3666, 0.0884, 0.2051], ["C", "2i", 0.347, 0.669, 0.8986], ["C", "2i", 0.4314, 0.3104, 0.1381], ["C", "2i", 0.438, 0.2632, 0.338], ["H", "2i", -0.0287, 0.3487, 0.3616], ["H", "2i", 0.097, 0.8543, 0.1242], ["H", "2i", 0.1463, 0.9543, 0.857], ["H", "2i", 0.1313, 0.3711, 0.1078], ["H", "2i", 0.2631, 0.5322, 0.8518], ["H", "2i", 0.2527, 0.7357, 0.8585], ["H", "2i", 0.2673, 0.3266, 0.9614], ["H", "2i", 0.3085, 0.4009, 0.5268], ["H", "2i", 0.3625, 0.7236, 1.0131], ["H", "2i", 0.3594, 0.5261, 0.1162], ["H", "2i", 0.4073, 0.7202, 0.5994], ["H", "2i", 0.4869, 0.0134, 0.1914], ["O", "2i", 0.3306, 0.1311, 0.0918], ["O", "2i", 0.4502, 0.3898, 0.2883], ["N", "2i", 0.1323, 0.6823, 0.3693], ["N", "2i", 0.3627, 0.1781, 0.7235]], "relaxed_in": "r²SCAN+rVV10", "starting_structure": "a measured one from the Crystallography Open Database"}, "values": {"mean_charges_e": {"C": 0.31, "H": 0.06, "O": -1.12, "N": -1.24}, "charges_of_unlike_sites_e": {"C1": -0.06, "C2": -0.05, "C3": 0.03, "C4": 0.92, "C5": 0.12, "C6": 0.12, "C7": 0.03, "C8": -0.02, "C9": 0.93, "C10": 0.52, "C11": -0.02, "C12": 0.98, "C13": 0.53, "H1": 0.09, "H2": 0.06, "H3": 0.11, "H4": 0.03, "H5": 0.04, "H6": 0.02, "H7": 0.04, "H8": 0.1, "H9": 0.02, "H10": 0.04, "H11": 0.05, "H12": 0.07}, "mean_basin_volumes_Å3": {"C": 8.6, "H": 6.5, "O": 13.4, "N": 22.2}}, "ground_state": {"method": "r²SCAN+rVV10", "program": "our DFT code", "energy_above_hull_meV_per_atom": 296, "magnetic_order": "none"}, "notes_on_the_results": {"notes": ["The remaining notes are on the crystal's structure and ground state.", "The crystal's relaxation moved far from the starting structure.", "Its volume ends 10% smaller and its cell's b ends 8% shorter than in the measured structure from which it began. The calculation leaves out thermal and zero-point expansion."]}, "run_times": {"this_property": ["Our DFT code, r²SCAN+rVV10 single point with Bader charges (58 atoms, 96 k-points): 34 s on 16 vCPUs (AMD EPYC)."]}}